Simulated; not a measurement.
{"formula": "Ca2Pd3Al", "space_group": "R-3m", "property": "orbital make-up of the electronic states", "method": {"name": "r²SCAN, with Löwdin's projections of the states", "program": "our DFT code", "known_error": "In our tests on 61 crystals, our DFT code and VASP agreed within 0.05 eV on a centre and 1 point on a share nine times in ten, but another choice of orbitals often changes a share by 10 to 60% of itself, and typically moves a centre by 0.1 eV, or by 0.3 for an early metal's d and 0.7 for a metal's p."}, "notes": ["Our DFT code projects the states on free atoms' orbitals, made orthogonal by Löwdin's method, and our own script averages over energy, so counts and shares are approximate.", "A shell's centre is the mean energy of the middle 80% of its filled states, over all its element's atoms, and its marks are the means around their 10% and 90% points. Its count includes its share of the bonds, so a formally empty shell has one too.", "Energies are from the Fermi level, and states are counted down to −12 eV, or −17 for Al 3p. A shell may have gaps between its marks, so its centre is a mean and needn't be a level. Weight in a distant band can pull a mark far out, and the centre too.", "Densities of states are of both spins, and are converged to about 5%, except beside narrow peaks and in dips. Those at the Fermi level are averaged over about 0.1 eV, so beside a steep edge they take in its tail.", "The rest of the states lies in shells that aren't named, such as most elements' outer s, or in no orbital, as between the atoms. Most metals' empty p shells aren't projected on, so their neighbours' counts and shares take in part of that weight.", "The empty d shell of Ca is projected on for the shares, and not for the counts.", "The d shell of Ca is wide enough to take in part of the neighbours' states, so its weight at the Fermi level can be too high."], "structure": {"cell": {"a": 5.668, "c": 12.194}, "sites": [["Ca", "6c", 0, 0, 0.3718], ["Pd", "9d", 0.5, 0, 0.5], ["Al", "3a", 0, 0, 0]], "relaxed_in": "r²SCAN", "starting_structure": "a calculated one from the Alexandria database"}, "values": {"filled_shells": {"Pd 4d": {"electrons_per_atom": 9.5, "centre_eV": -3.21, "lower_mark_eV": -4.4, "upper_mark_eV": -2.0}, "Al 3p": {"electrons_per_atom": 2.5, "centre_eV": -2.74, "lower_mark_eV": -4.8, "upper_mark_eV": -0.3}}, "states_at_the_fermi_level_per_eV_per_atom": 0.41, "mean_states_per_eV_per_atom_in_ranges_from_the_fermi_level": {"−1.5 to 0 eV": 0.39, "−0.3 to 0 eV": 0.4, "0 to 0.3 eV": 0.37, "0 to 1.5 eV": 0.46}, "shares_at_the_fermi_level_percent": {"Al 3p": 30, "Pd 4d": 21, "Ca 3d": 19, "the rest": 31}, "states_at_the_fermi_level_per_eV_per_atom_of_its_element": {"Ca 3d": 0.23, "Pd 4d": 0.17, "Al 3p": 0.74}}, "ground_state": {"method": "r²SCAN", "program": "our DFT code", "energy_above_hull_meV_per_atom": 0, "magnetic_order": "none"}, "notes_on_the_results": {"notes": ["Within 1.5 eV of the Fermi level the density of states, per eV and atom and averaged over about 0.1 eV, is highest (0.61) at +0.75 eV. Within 1.5 eV of the Fermi level it is lowest (0.27) at +0.40 eV."]}, "run_times": {"this_property": ["Our DFT code, r²SCAN single point with density of states, 2 runs (6 atoms, 8×8×8 k-mesh, 15×15×15 k-mesh for the density of states): 12 to 15 s each on 16 vCPUs (AMD EPYC).", "Of these, the runs added for the analysis of the shells (methods run: r²SCAN) used 3.2 vCPU-minutes.", "Of these, the runs added for the analysis of the Fermi level (methods run: r²SCAN) used 4.0 vCPU-minutes.", "A calculation may also rest on runs that weren't added for it."]}}